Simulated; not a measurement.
{"material": "amorphous Si₃₄Nb₃₃Ta₂₈Pb₅ oxide", "nominal_atomic_percent": {"Nb": 10.14, "O": 69.28, "Pb": 1.54, "Si": 10.45, "Ta": 8.6}, "how_its_cells_were_made": "The learned potential PET-MAD-S 1.6 cooled 6 melts of about 98 atoms (starting temperature 3900 to 4500 K) at 87 to 98 K/ps, with its pressure corrected to DFT's, to 45% of their starting temperature, and then to 300 K in a few ps. VASP, in r²SCAN+rVV10 without spin, then relaxed each glass's atoms and volume at 0 K. Springs kept the hot anions from pairing. So fast a quench leaves more disorder than a real glass has, and the composition may really crystallise or unmix.", "cells": 6, "density": {"method": "The volume that VASP's r²SCAN+rVV10 gave after the learned potential's quench.", "known_error": "It was 4% from the measured density (root mean square) in 45 oxide glasses and dense films.", "g_per_cm3": 4.6}, "thermal_conductivity": {"method": "Calculated by the harmonic theory of Allen and Feldman, in r²SCAN+rVV10 without spin, by our plane-wave PAW DFT code. That relaxed each cell's atoms again at its volume, to 0.003 eV/Å, and found its force constants by perturbation theory, at 500 eV and Γ. They were interpolated to 4×4×4 wavevectors, with the long-ranged forces of the Born charges. A mode's diffusivity sums its couplings to the others by the heat flux, and we gave that sum's delta function a Gaussian's standard deviation of 1.2 meV, which is four spacings of the lower half of the modes. The modes have Bose–Einstein statistics, and the structure is frozen at every temperature. Anharmonicity, the long free paths of sound waves, any electrons' heat and a film's interfaces are left out.", "known_error": "It usually reads low, and it failed its check on films. For about 55 bulk oxide glasses at room temperature, it gave a median 0.8 of the measured value, and 0.65 to 1.1 for eight in ten. About a quarter of those were measured as diffusivities, which we multiplied by our own heat capacities. For 19 oxide and nitride films the median was 0.8 too, but that range was 0.5 to 1.6, and it predicted the changes between one laboratory's films no better than assuming none. In–Zn and In–Ga–Zn oxides read 0.45 to 0.75, and no oxide of Hf or Zr could be checked. Other temperatures are nearly unchecked, and the cold values can be much lower still, as Si₃N₄'s was at 100 K.", "numerical_tests": "In tests on three to fourteen oxide cells each, other k-points, a higher cutoff or HSE06 moved the value at 300 K by under 2%. Twice the atoms moved Al₂O₃'s by 2%, and SiO₂'s by −1 ± 8%. VASP's force constants, with our own sum, agreed within 3% in two cells.", "cautions": ["Some of these results are doubtful; see the notes after them."], "at_300_k_w_per_m_k": 0.623, "its_standard_error_over_the_cells": 0.02, "by_cell_at_300_k_w_per_m_k": {"1": 0.587, "2": 0.663, "3": 0.689, "4": 0.544, "5": 0.621, "6": 0.634}, "thermal_diffusivity_at_300_k_mm2_per_s": 0.328, "by_temperature_w_per_m_k": {"100 K": 0.335, "150 K": 0.445, "200 K": 0.522, "250 K": 0.579, "300 K": 0.623, "400 K": 0.684, "500 K": 0.722, "600 K": 0.747}, "notes_on_the_results": {"cautions": ["In cell 6, some interpolated modes away from Γ are imaginary, and are left out."]}}, "minimum_thermal_conductivity": {"method": "Cahill and Pohl's formula, for comparison, with the speeds of sound from Voigt's averages of VASP's r²SCAN+rVV10 elastic constants. For those a learned potential proposed how the ions follow a strain.", "known_error": "For about 75 oxides and nitrides, the value at 300 K was a median 1.0 times the measured one, and 0.7 to 1.6 for eight in ten. Such cells' Young's moduli average about a fifth under the measured ones, so the speeds are probably a tenth low.", "longitudinal_and_transverse_speeds_km_per_s": [3.97, 2.36], "at_300_k_w_per_m_k": 0.74, "at_high_temperature_w_per_m_k": 0.79}, "thermodynamics": {"method": "Our harmonic sums over the same r²SCAN+rVV10 modes of our DFT code, at constant volume.", "known_error": "They weren't checked against measurements. They leave out anharmonicity, expansion, the glass transition and the configurational entropy.", "heat_capacity_j_per_g_k": {"100 K": 0.174, "150 K": 0.257, "200 K": 0.321, "250 K": 0.372, "300 K": 0.412, "400 K": 0.469, "500 K": 0.504, "600 K": 0.527}, "vibrational_entropy_at_300_k_j_per_k_and_mole_of_atoms": 18.8, "zero_point_energy_mev_per_atom": 81.1}, "vibrations": {"method": "Our sums over the same harmonic r²SCAN+rVV10 modes and Allen–Feldman diffusivities of our DFT code, with the cells pooled. A participation ratio is 1 where all atoms share a mode's energy equally.", "known_error": "They weren't checked against measurements. In four cells of various glasses, VASP's wavenumbers agreed within about 5 cm⁻¹ (root mean square). So small a cell describes the lowest band poorly, and overstates a localised mode's participation ratio.", "columns": ["per cent of the modes", "their mean diffusivity in mm²/s", "per cent of the conductivity at 300 K", "their mean participation ratio at Γ", "per cent of the infrared intensity at Γ, by the Born charges of every cell"], "by_wavenumber_per_cm": {"0 to 100": [10.4, 0.561, 25.3, 0.24, 0.5], "100 to 200": [14.9, 0.388, 24.3, 0.4, 2.9], "200 to 300": [15.8, 0.333, 20.5, 0.42, 7.7], "300 to 400": [14.1, 0.262, 13.0, 0.38, 10.0], "400 to 500": [10.0, 0.174, 5.3, 0.26, 8.1], "500 to 600": [7.2, 0.132, 2.4, 0.18, 9.2], "600 to 700": [6.6, 0.212, 2.9, 0.18, 19.1], "700 to 800": [4.9, 0.307, 2.5, 0.18, 12.0], "800 to 900": [4.6, 0.262, 1.6, 0.16, 11.7], "900 to 1000": [5.0, 0.25, 1.2, 0.18, 10.2], "1000 to 1100": [4.5, 0.236, 0.8, 0.14, 6.3], "1100 to 1200": [1.7, 0.135, 0.1, 0.05, 2.4], "1200 to 1300": [0.1, 0.028, 0.0, null, 0.0]}}, "dielectric_response": {"method": "Perturbation theory in r²SCAN+rVV10 by our DFT code, on a shifted 2×2×2 mesh, with the ions' part from the harmonic modes at Γ. One soft mode can dominate that part in a cell, so these are medians over every cell.", "known_error": "These weren't themselves checked against measurements. In 356 oxide cells both constants were a median 2% above those of a method in VASP, whose static constant erred by about 25% against measured oxides. That one was 1.6 to 1.8 times too high for five of nine films with much La or Zr, and only 0.4 to 0.6 of the four highest measured constants, those of Nb₂O₅, SrTa₂O₆, LaLuO₃ and a bismuth borate.", "electronic_dielectric_constant": 3.56, "static_dielectric_constant": 13.2, "mean_born_charges_e": {"Nb": 5.59, "O": -2.21, "Pb": 3.07, "Si": 3.89, "Ta": 5.81}}, "run_times": ["r²SCAN+rVV10 relaxation, perturbation theory with a field and Allen–Feldman sums in our DFT code, 6 runs (97 to 102 atoms): 501 to 636 s each on 16 vCPUs (AMD EPYC)."]}